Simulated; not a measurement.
{"formula": "C4H4BrCuO4PS", "space_group": "P2_1/c", "property": "effective masses", "method": {"name": "r²SCAN+rVV10 without spin–orbit coupling or phonons, as the bare bands' conductivity masses, averaged over each edge's carriers at 300 K", "program": "The DFT code and BoltzTraP2 26.3.1"}, "notes": ["The layers lie in the bc plane.", "A carrier's mass is the harmonic mean over directions.", "The distance to the next band is the least at one k-point, among the states within 0.1 eV of the edge.", "The moments are held in their order, which a real crystal may have lost at 300 K. Another order, even of nearly the same energy, can halve or double a heavy mass.", "Values are capped at 50 mₑ. A heavier mass is only rough, and the interpolation's noise can make it far too light.", "Coordinates of k are in the reciprocal axes of the conventional cell.", "The remaining notes are on the crystal's structure and ground state.", "r²SCAN binds monovalent Cu in oxides too weakly against divalent Cu and the metal, by about 0.1 eV for each Cu atom in our test against measurement. So it makes Cu₂O unstable against CuO and Cu, though the real one is stable.", "Without a U, the gap in r²SCAN+rVV10 of a compound with moments on an open d shell can be several times too narrow.", "r²SCAN+rVV10 can choose the wrong magnetic order, or give one to a crystal that really has none."], "caution": "Some of these results are doubtful; see the notes after them.", "values": {"electron_mass_mₑ": "over 50", "electron_masses_by_direction_mₑ": {"along c": 23, "along b": "over 50", "normal to the bc plane": "over 50"}, "electron_mass_within_layers_mₑ": 38, "electron_density_of_states_mass_mₑ": 17, "effective_density_of_conduction_states_at_300_K_per_cm3": 1.7e+21, "conduction_bottom_at": "zone-boundary point k = (0, 0, 0.5)", "distance_to_the_next_conduction_band_of_its_spin_eV": 0.0, "hole_mass_mₑ": 4.7, "hole_masses_by_direction_mₑ": {"along c": 1.9, "along b": 8.4, "normal to the bc plane": "over 50"}, "hole_mass_within_layers_mₑ": 3.1, "hole_density_of_states_mass_mₑ": 6.3, "effective_density_of_valence_states_at_300_K_per_cm3": 3.9e+20, "valence_top_at": "Γ", "distance_to_the_next_valence_band_of_its_spin_eV": 0.0}, "structure": {"cell": {"a": 13.375, "b": 7.752, "c": 7.62, "beta": 95.68}, "sites": [["Cu", "4e", -0.0204, -0.0929, 0.1981], ["H", "4e", 0.1322, 0.1443, 0.3664], ["H", "4e", 0.19, 0.1977, 0.7885], ["H", "4e", 0.2086, 0.0184, 0.0405], ["H", "4e", 0.4952, 0.7035, 0.1437], ["C", "4e", 0.2425, 0.7588, 0.5535], ["C", "4e", 0.2622, 0.5853, 0.559], ["C", "4e", 0.3338, 0.6465, 0.0884], ["C", "4e", 0.4183, 0.7449, 0.1168], ["P", "4e", 0.1168, 0.6589, 0.0215], ["O", "4e", 0.0435, 0.6882, 0.5074], ["O", "4e", 0.1047, 0.5554, 0.8475], ["O", "4e", 0.1081, 0.5429, 0.1793], ["O", "4e", 0.1437, 0.272, 0.3738], ["S", "4e", 0.3872, 0.5415, 0.6024], ["Br", "4e", 0.3429, 0.097, 0.5974]], "relaxed_in": "r²SCAN+rVV10", "starting_structure": "a measured one from the Crystallography Open Database"}, "ground_state": {"method": "r²SCAN+rVV10", "program": "dft", "energy_above_hull_meV_per_atom": 254, "magnetic_order": "antiferromagnetic", "kind_of_order_is_decided_in_this_method": false}, "notes_on_the_results": {"notes": ["Electrons, whose edge lies at the zone-boundary point k = (0, 0, 0.5): 23.3 mₑ along c, 100 along b and 3900 normal to the bc plane, with a harmonic mean of 57. Within the layers the mass runs from 23.3 mₑ along c to 100 along b, with a harmonic mean of 37.9, or 31.8 with the heavier counted as 50. Their density-of-states mass, with all bands and valleys, is 16.8 mₑ. At the edge's own wavevector, the next band of its spin lies 0.03 eV higher. Among the states within 0.1 eV of the edge, that vertical distance falls to zero.", "Holes, whose edge lies at Γ: 1.92 mₑ along c, 8.42 along b and over 920 normal to the bc plane, with a harmonic mean of 4.68. Within the layers the mass runs from 1.92 mₑ along c to 8.42 along b, with a harmonic mean of 3.12. Their density-of-states mass, with all bands and valleys, is 6.26 mₑ. At the edge's own wavevector, the next band of its spin lies 0.11 eV lower. Among the states within 0.1 eV of the edge, that vertical distance falls to zero.", "The gap of these bands, 1.68 eV, is well under HSE06's, 3.28, but HSE06 can overstate the gaps of such compounds, so either may be the nearer.", "The remaining notes are on the crystal's structure and ground state.", "The crystal's relaxation moved far from the starting structure.", "The magnetic order is undecided, since the lowest states are too close to rank with confidence.", "The gap depends on the order: in r²SCAN+rVV10 and on the same k-points, another state, with a net moment of 0.5 μB per formula unit, has a gap that is 0.05 eV narrower."], "on_the_method": {"known_error": "We have no test on magnets or on bands as narrow as its electrons' and holes', whose masses depend strongly on the functional, and whose real carriers often hop as small polarons."}}, "run_times": {"this_property": ["r²SCAN+rVV10 single point with band energies, 8 runs (64 atoms, 60 k-points, spin-polarised): from 64 s (bands at 1 k-point) to 5.6 min (bands at 160 k-points) on 16 vCPUs (AMD EPYC), summing to 29 min.", "BoltzTraP2, band interpolation and Boltzmann transport (64 atoms, 20 bands, 201 irreducible k-points): 6 s on 4 vCPUs (AMD EPYC).", "Together these used 7.7 vCPU-hours."]}}